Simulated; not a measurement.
{"formula": "VTe", "space_group": "P4/nmm", "property": "altermagnetism and spin splitting", "method": {"name": "r²SCAN+rVV10", "program": "dft", "known_error": "Its classing of a given order agreed with a second analysis for all 137 antiferromagnets in our tests, so it is as sure as the calculated order and structure."}, "notes": ["These values belong to the calculated collinear order, which may well not be the real one, and another order would have others.", "In the calculated order, spins are opposed in half of the V–V pairs at 2.75 Å and in all at 3.89 Å. The real crystal's pattern can be another.", "The values leave out spin–orbit coupling.", "The remaining notes are on the crystal's structure and ground state.", "The ground state's two gaps alone don't show whether spin–orbit coupling has inverted the bands.", "r²SCAN+rVV10 can choose the wrong magnetic order, or give one to a crystal that really has none."], "caution": "The crystal's structure or ground state is in some doubt; see the notes after the results.", "structure": {"origin_choice": 2, "cell": {"a": 3.893, "c": 6.714}, "sites": [["V", "2a", 0.75, 0.25, 0], ["Te", "2c", 0.25, 0.25, 0.2773]], "relaxed_in": "r²SCAN+rVV10", "starting_structure": "a calculated one from the Alexandria database"}, "values": {"is_altermagnet": false, "largest_spin_moment_within_a_sphere_μB": 1.75}, "ground_state": {"method": "r²SCAN+rVV10", "program": "dft", "energy_above_hull_meV_per_atom": 307, "magnetic_order": "antiferromagnetic"}, "notes_on_the_results": {"notes": ["It isn't an altermagnet, since a translation takes one spin's atoms to the other's, which makes the two spins' bands the same at every k-point. None of the orders that were searched is one.", "The remaining notes are on the crystal's structure and ground state.", "The crystal's relaxation began in space group Pmmn with 4 atoms in the primitive cell, and ended within 0.03 Å of the higher symmetry of space group P4/nmm.", "The crystal lies 307 meV per atom above another structure of this formula, in space group P6_3/mmc.", "In its magnetic order, a distortion strains the crystal by up to 0.7%, which is averaged out in the structure that is given.", "Calculated moments can open a gap as narrow as this crystal's in one that is really a metal, as r²SCAN's do in TaSe₂, though a real gap may also be wider."]}}